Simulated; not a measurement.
{"defect": "a dangling bond on O, backed by three Hf", "passivant": "Cl in place of the O", "place": "2.0 Å into the amorphous HfO₂ from interface 1, monolayer MoS₂ under amorphous HfO₂", "stack": "amorphous HfO₂ on monolayer MoS₂", "series": ["one dangling bond's passivants (at H191, a dangling bond on O, backed by three Hf) in a stack of amorphous HfO₂ on monolayer MoS₂, by the passivant", "Cl in place of the O on the dangling bonds in a stack of amorphous HfO₂ on monolayer MoS₂", "Cl in place of the X (X is the site's own atom), at the dangling bond that H191 leaves in a stack of amorphous HfO₂ on monolayer MoS₂, and in stacks of the same bonding, by the sheet's metal"], "model": "The clean cell has 198 atoms and is 12.7 × 11.0 Å in the plane. It repeats 6 Å of monolayer MoS₂ and 13 Å of amorphous HfO₂, with no vacuum. The periodic stack alternates unstrained monolayer MoS₂ with amorphous HfO₂, whose outermost O atoms are 11 Å apart, across van der Waals gaps. One S atom has a weak bond of 2.9 Å to an exposed Hf. The oxide's faces have 2.9 hydroxyl groups per nm². The oxide was melted and quenched alone, between flat walls, on the learned potential NEP89, and then annealed on the learned potential PET-MAD, while a restraint kept the film from polarising along the normal. This one was chosen from 8 that r²SCAN+rVV10 relaxed, by their energies, gaps, built-in fields and odd coordinations. r²SCAN+rVV10 aged it by keeping whichever of 252 local disturbances lowered it without ordering the glass further, and relaxed its atoms and its period. It is one model of many possible local structures.", "method": "Plane-wave PAW DFT in our DFT code, with waves that fade out about a cutoff of 510 eV and end at 561, the one k-point (¼, ¼, ¼) and 0.01 eV of Gaussian smearing. The meta-GGA r²SCAN and the screened hybrid HSE06 each relaxed all the atoms, at a fixed lattice. In this stack r²SCAN has rVV10 and HSE06 has D3(BJ), and the others have no dispersion. In the model that corrects for periodic images, the sheet has its bulk crystal's permittivities over one layer's spacing, and a further 0.6 Å of vacuum, with smoothed edges, parts it from the insulator on each side. That width was fitted to the far atoms' potentials in 58 charged states of such stacks with glasses, and in five with h-BN. The learned potential PET-MAD, which knows no charge, relaxed 10 starts of the bare defect and 12 with the passivant, and proposed their forms. Rough neutral single points, and then the relaxed states' orbitals, suggested which charges could be stable with the Fermi level between about -0.8 and 3.7 eV on HSE06's scale below. No charge past ±4 was tried, nor past ±2 in a cell that differs from the clean one only by an O atom or an added H. r²SCAN relaxed the likeliest forms, and any that were built by rule, with the charge +3, +2, +1, 0 or −1 when bare and 0 with the passivant. HSE06 relaxed the lowest of them, and further starts. Each charge's lowest state was then solved again with a free spin and a search for lower electronic states. A charge counts only if it stays at the defect, and its periodic images are removed by this study's own solution of Komsa and Pasquarello's model for layered dielectrics. The single points are only of the charges that HSE06 holds. So small a cell can't show a shallow level. A layer's band edges are calculated apart, in the same functional on a k-mesh, and lined up by the potential at its inner atoms. They are the bulk material's, and lack a thin layer's confinement, though a monolayer's are those of the lone sheet. A crystal's have r²SCAN's shift from spin–orbit coupling, which nothing else has, and a glass's lie in the tails of its bands. No energy has vibrations or temperature.", "known_errors": "Against 10 measured activation energies of H₂'s reaction with dangling bonds and of the H's loss, with zero-point terms, HSE06 was 0.35 eV off on average (16% of their size). That missed our marks, but beat predicting no change between like cases. The others' mean misses were: HISS 0.36 eV (17%), r²SCAN 0.39 eV (18%). At the Si and Ge of a channel, its barriers counted from H₂ in the gas were on average 0.33 eV too low (21%), and its energies to free an H atom 0.48 eV too high (18%). Some of the measured barriers count from H₂ dissolved in the oxide, which could move that first error by 0.1 eV (6%) either way. Those are all in Si, SiGe, SiC or SiO₂, and no other material's, passivant's or step's energy was checked. r²SCAN's anharmonic X–H stretches were on average 2.6% from 12 measured ones, some of them on free surfaces. That failed our check, as it did no better between like cases than predicting no change. Against 10 measured levels of dangling bonds at Si and SiC under SiO₂, HSE06 was 0.58 eV off on average (28% of the gap). That failed our check, as it did no better between like cases than predicting no change. On Si its +1/0 levels were on average 0.31 eV too low (28%), and its 0/−1 levels 0.13 eV too high (12%). On SiC those of a C adatom over a second-layer C, which may not be the measured centre, were 2.01 eV too high (62%). Against 46 measured levels of main-group defects in bulk crystals, placed in the middle of such stacks' channels, HSE06 gave a value for 43, and was 0.13 eV off on average (7% of the gap). That missed our marks, but beat predicting no change between like cases. Against 24 measured levels of transition metals placed likewise, HSE06 was 0.18 eV off on average (13% of the gap). That passed our check. Against 9 measured levels in insulators, which are less surely assigned, HSE06 gave a value for 7, and was 0.54 eV off on average (8% of the insulator's calculated gap), mostly too low. That missed our marks, but beat predicting no change between like cases. Against 36 measured valence offsets at insulators, HSE06 was 0.73 eV off on average (36% of their size), mostly too low. That missed our marks, but beat predicting no change between like cases. HSE06's isotropic hyperfine couplings were a median of 22% from 9 measured ones. That missed our marks, but beat predicting no change between like cases. A 4×4 k-mesh moved r²SCAN's formation energies of seven defects by up to 0.03 eV (about 1%) in a stack on Si that is 12 Å wide, and a Si vacancy's by 0.18 eV (about 5%) in one of 11 Å. The search for forms had one round unless the method says two, and it can miss a lower one, above all in a glass. After one round, a harder search put some charge over 0.1 eV lower in r²SCAN in 18 of 70 random defects, by 0.55 eV on average (19% of those formation energies) and up to 1.3. After two, a third round did so in 8 of 50 others, by 0.47 eV on average (23% of those formation energies) and up to 1.0. A state with fewer than two unpaired electrons had our DFT code's light search for lower electronic states, and its standard one lowered none of 180 such states. In 139 defects, VASP's r²SCAN levels on the same structures differed by 0.02 eV on average (0.8% of the first layer's HSE06 gap). In 73 cases drawn at random, a wider search from another seed found a passivated form over 0.1 eV lower in r²SCAN for 21, by up to 3.44 eV (74% of its binding energy). In 69 cases, VASP's r²SCAN binding energy on the same structures differed by 0.03 eV on average (0.5%).", "notes": ["Bare: The defect may have further levels in its own layer's wider gap, since a charge whose orbital lies in the bands of monolayer MoS₂ can't be kept on it here.", "Bare: A level within about 1 eV of an edge of amorphous HfO₂ may be that of a carrier which the glass traps by itself, beside the defect.", "With the passivant: No other charge was run, as no form had an orbital at the defect that could take one in that range. This cell can't show a shallow level.", "With the passivant: The defect may have further levels in its own layer's wider gap, since a charge whose orbital lies in the bands of monolayer MoS₂ can't be kept on it here."], "conventions": "Edges, levels and orbitals count from each functional's own valence edge of monolayer MoS₂, where that layer comes nearest to the bare defect. A built-in field makes that edge vary with depth, which moves any energy that changes the charge. A binding energy is what it takes to remove the passivant, and a reaction energy is negative where passivation gives energy off. An energy at an edge or at mid-gap has the Fermi level there in monolayer MoS₂, and each defect in its lowest held charge. Atoms keep their numbers in the clean stack, added ones follow those, and z runs across the layers. Each near atom is at its periodic image nearest the defect, so a bond may cross the cell's edge. An IAO charge is an atom's charge in our DFT code's intrinsic atomic orbitals.", "band_edges_eV": {"HSE06": {"monolayer MoS₂": {"valence": 0.0, "conduction": 2.12}, "amorphous HfO₂": {"valence": -0.83, "conduction": 4.72}}, "HISS": {"monolayer MoS₂": {"valence": 0.0, "conduction": 2.14}, "amorphous HfO₂": {"valence": -1.27, "conduction": 5.09}}, "TASK": {"monolayer MoS₂": {"valence": 0.0, "conduction": 1.76}, "amorphous HfO₂": {"valence": -0.37, "conduction": 4.95}}, "r²SCAN": {"monolayer MoS₂": {"valence": 0.0, "conduction": 1.73}, "amorphous HfO₂": {"valence": -0.43, "conduction": 3.99}}}, "reaction_energy_at_mid-gap_eV": {"exchanging atoms with Cl₂ molecules and O₂ molecules": {"HSE06": -0.73, "HISS": -0.43}}, "effect on the gap of monolayer MoS₂": {"bare, it has a deep level in the gap; with the passivant, it is neutral across the gap": ["HSE06", "HISS", "r²SCAN"]}, "lowest_held_charges_as_the_Fermi_level_rises_through_that_gap": {"passivated": {"HSE06": ["0"], "HISS": ["0"], "r²SCAN": ["0"]}}, "charge_transition_levels_eV": {"passivated": "No deep level was found."}, "agreement_of_the_functionals": {"all_give_the_reaction_with_the_elements_one_sign": true, "all_give_one_effect_on_the_gap": true}, "bare_at_mid-gap_in_HSE06": [{"charge": "−1", "net_spin_moment_mu_B": 0, "atoms": [{"atom": "O155", "bonds_angstrom": {"Hf70": 2.154, "Hf59": 2.154, "Hf53": 2.31}, "bond_angles_degrees": [102.1, 113.3, 134.9], "iao_charge": -0.88, "iao_charge_in_the_clean_stack": -0.85}], "largest_move_of_a_host_atom_angstrom": {"within 5 Å": 0.29, "beyond": 0.15}, "included_correction_for_periodic_images_eV": 0.06}], "passivated_in_HSE06": [{"charge": "0", "net_spin_moment_mu_B": 0, "atoms": [{"atom": "Cl199", "bonds_angstrom": {"Hf53": 2.668, "Hf70": 2.75, "Hf59": 2.801}, "bond_angles_degrees": [88.3, 99.5, 126.4], "iao_charge": -0.36}], "new_bonds_angstrom": {"Hf53–Cl199": 2.67, "Hf59–Cl199": 2.8, "Hf70–Cl199": 2.75}, "largest_move_of_a_host_atom_angstrom": {"within 5 Å": 0.23, "beyond": 0.14}, "included_correction_for_periodic_images_eV": 0.0, "near_atoms_angstrom": {"Cl199": [0.0, 0.0, 0.0], "Hf53": [-2.38, 1.17], "Hf70": [2.06, -1.82, -0.02], "Hf59": [0.78, 1.56, 2.19], "O120": [-1.36, 1.51, 2.1], "O157": [-1.35, -2.22, 1.74], "O99": [2.22, 2.07, 0.94], "O137": [0.42, -3.16, -0.15], "S33": [0.53, 1.29, -2.95], "O128": [3.3, -0.35, -0.15], "O126": [1.67, -2.16, 1.9], "S18": [-1.07, -1.48, -2.93], "O180": [-0.25, -0.23, 3.51], "H194": [-2.48, 2.56, -0.09], "O183": [-3.54, 1.01, 0.27], "S30": [2.1, -1.5, -2.92], "O132": [2.31, 0.34, 3.13]}}], "run_times": ["r²SCAN relaxation in our DFT code, 8 runs (197 to 198 atoms): 98 to 1,019 s each on 16 vCPUs (AMD EPYC).", "search of the defect's forms with the learned potential PET-MAD, 2 runs (197 atoms): 122 to 155 s each on 16 vCPUs (AMD EPYC).", "r²SCAN single point with a search for lower states in our DFT code, 3 runs (197 to 198 atoms): 278 to 454 s each on 16 vCPUs (AMD EPYC).", "r²SCAN rough single points on the proposed forms in our DFT code, 3 runs (197 atoms): 59 to 151 s each on 16 vCPUs (AMD EPYC, Intel Xeon).", "HSE06 relaxation in our DFT code (198 atoms): 648 s on 16 vCPUs (AMD EPYC).", "HSE06 single point with a search for lower states in our DFT code, 3 runs (197 to 198 atoms): 53 to 58 s each on one H200.", "HSE06 relaxation in our DFT code, 2 runs (197 atoms): 32 to 43 s each on one H200.", "HSE06 relaxation in our DFT code, 2 runs (197 atoms): 23 to 37 s each on one H100.", "HISS single point with a search for lower states in our DFT code, 2 runs (197 atoms): 81 to 85 s each on one H200.", "HISS single point with a search for lower states in our DFT code, 2 runs (197 to 198 atoms): 84 to 92 s each on one H100.", "TASK single point with a search for lower states in our DFT code, 3 runs (197 to 198 atoms): 251 to 605 s each on 16 vCPUs (AMD EPYC).", "r²SCAN relaxation in our DFT code, 4 runs (197 to 198 atoms): 15 to 24 s each on one H100.", "r²SCAN single point with a search for lower states in our DFT code (197 atoms): 25 s on one H100.", "HSE06 single point with a search for lower states in our DFT code (197 atoms): 58 s on one H100."]}